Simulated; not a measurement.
{"formula": "Sr3GeO5", "space_group": "P4/ncc", "property": "point defect", "of": {"defect": "Al on Ge's site"}, "method": {"name": "HSE06 supercell at one k-point, with the atoms held where r²SCAN left them after a search in PBEsol, and corrected for its size", "program": "VASP 6.6.1, with our DFT code for the band gap and the permittivities, and pydefect 0.10.1 for the correction", "known_error": "Only two deep acceptors' levels were checked, which were 0.06 and 0.13 eV deeper than measured; it binds localised holes less deeply than our study in r²SCAN, by up to 2 eV in the widest gaps."}, "notes": ["Charges from +1 to −1 were calculated, in a supercell of 72 atoms whose images lie 10.0 Å apart. There, at one mean-value k-point, away from Γ, VASP relaxed nine defect structures with PBEsol, and then, with r²SCAN, the best at each charge that the defect held. A relaxation stops, often at its first step in the second functional, once it is predicted to gain under 4 meV more in the first or 8 meV in the second, and that gain is counted. One that runs out of steps may have up to 50 meV left. The size correction (after Kumagai and Oba) uses a static permittivity of 11.0 to 14.0 by axis.", "Only the nearest neighbours are listed, so longer bonds may be left out.", "The remaining notes are on the crystal's structure and ground state.", "The gap in r²SCAN is typically 20 to 30% too narrow, by our tests."], "caution": "Some of these results are doubtful; see the notes after them.", "structure": {"origin_choice": 2, "cell": {"a": 7.074, "c": 11.116}, "sites": [["Sr", "4c", 0.25, 0.25, 0.0114], ["Sr", "8f", 0.0558, 0.9442, 0.25], ["Ge", "4b", 0.75, 0.25, 0], ["O", "4c", 0.25, 0.25, 0.2921], ["O", "16g", 0.0755, 0.663, 0.4023]], "relaxed_in": "r²SCAN", "starting_structure": "a calculated one from the Alexandria database"}, "values": {"host_band_gap_eV": 4.62, "stable_charges": [0, -1], "further_charges_may_be_stable": true, "transition_levels": [{"charges": "0/-1", "above_valence_band_eV": 0.61, "below_conduction_band_eV": 4.02}]}, "ground_state": {"method": "r²SCAN", "program": "our DFT code", "energy_above_hull_meV_per_atom": 6, "magnetic_order": "none"}, "notes_on_the_results": {"notes": ["VASP then ran HSE06 on two of the defect's structures and on the perfect cell, with the atoms held. Those are the states that were stable in r²SCAN or might become so, and the hybrid hasn't tested any other charge. The valence-band top is the perfect cell's highest level, moved by r²SCAN's step from its k-point to the true top, and the gap of 4.6 eV is HSE06's by our DFT code.", "As the Fermi level rises through the gap, the defect's charge goes from 0 to −1. (0/−1) lies 0.61 eV above the valence-band top and 4.02 eV below the conduction-band bottom. No positive state was found to be stable in the gap (but no starting structure put a second hole into the first one's distortion).", "Counting from the valence-band top, the study from r²SCAN's energies, in the same gap, has (0/−1) at 1.08 eV. That study's energy at a charge of 0 isn't plain r²SCAN's, whose self-interaction tends to spread a carrier. The trapped hole's energy is taken from its orbital, as calculated in the same structure without that carrier.", "At a charge of −1, it has 4 O at 1.76 Å, where Ge had 4 O at 1.76 Å. At a charge of 0, with one unpaired electron and 87% of the atoms' spin on one O, it has 4 O at 1.76 Å, where Ge had 4 O at 1.76 Å.", "With self-interaction taken out, the study in r²SCAN traps a hole 1.08 eV from the valence-band top, at a charge of 0. Methods can differ by half an eV or more on such a carrier, even on one structure.", "HSE06 often makes so wide a gap too narrow, by a few tenths of an eV or, in the widest, by over 2 eV, so levels may lie further from one edge or both than is given, and one just inside the true gap may be missed."]}, "run_times": {"this_property": ["Our DFT code, r²SCAN single point (36 atoms, 16 k-points): 12 s on 4 vCPUs (Intel Xeon).", "Our DFT code, HSE06 single point with band energies (36 atoms, 18 k-points, bands at 1 k-point): 2.5 min on 16 vCPUs (Intel Xeon).", "Our DFT code, r²SCAN single point with band energies (36 atoms, 32 k-points, bands at 4 k-points): 21 s on 4 vCPUs (Intel Xeon).", "Our DFT code, r²SCAN DFPT Γ-point phonons, permittivity and Born charges with their ground state (36 atoms, 16 k-points, further k-points of its own for the field's response): 1.8 min on 16 vCPUs (AMD EPYC).", "pydefect, finite-size charge corrections, 15 runs: 2 to 3 s each on 4 vCPUs, summing to 37 s.", "Its runs, timed or not, include those on the perfect crystal, and the semilocal search for the defect's structures."]}}